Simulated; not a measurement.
{"formula": "ZrO", "space_group": "P-62m", "property": "lattice thermal conductivity", "of": {"temperature_K": 600}, "method": {"name": "the phonons' Boltzmann equation with three-phonon, four-phonon and isotope scattering but none by electrons, and wave-like tunnelling between branches, on forces from r²SCAN", "program": "The DFT code, phono3py 4.13 and FourPhonon 1.3, with our own scripts for the force constants", "known_error": "In our test of r²SCAN near 300 K on 44 crystals that are bonded in three dimensions, it lay typically 13% above single crystals' measured values and 50% above polycrystals', and one in ten was off by a factor of 2. None of those was a metal or a magnet, or held hydrogen."}, "notes": ["The conductivity is a mean over directions, for the perfect lattice as it is at 0 K, whether or not that survives to this temperature.", "The force constants were fitted to the forces in 124 randomly displaced supercells, without the long-range forces of Born charges, which need a gap.", "In r²SCAN the crystal has no gap, or one of under 0.1 eV. Heat that electrons carry, which is most of a good metal's, is left out, and so is their scattering of phonons. In our test, InAs, InSb and black phosphorus, whose calculated gaps are under 0.1 eV, came within 13% of their measured conductivities. Cu, TiC and θ-TaN came within 15% of the lattice's part in published calculations that have that scattering, but W was 4 times as high. Al was about 2 to 3.5 times as high as published even without it.", "The strongest bonds set the cubic forces' share, which says little of a loosely held atom.", "The carriers' medians are weighted by the heat that each mode carries, and that of the free path needn't be the product of the other two. These medians follow whichever modes still carry the heat, so more scattering can raise them.", "Branches are counted from the lowest at each wavevector.", "The phonons' mesh has 2,057 wavevectors, and a listed mode's share of the heat is that of all its equivalent wavevectors together. The modes nearest Γ also stand for the longer waves that the mesh misses, so their shares, and those of the lowest frequencies, depend on the mesh.", "Tunnelling between branches is in the conductivity, and is left out of the shares of the heat and of the medians. Tunnelling isn't calculated again for any figure in grains, with one isotope or without four-phonon scattering.", "The grains' walls are taken to scatter every phonon.", "The heat capacity and the diffusivity too are the vibrations' alone.", "The supercells' electrons are smeared by 0.2 eV, which weakens any anomaly that comes from the Fermi surface.", "Wavevectors q are in the reciprocal axes of the conventional cell."], "caution": "The crystal's structure or ground state is in some doubt; see the notes after the results.", "values": {"conductivity_W_per_m_K": 17, "conductivity_by_axis_W_per_m_K": {"a": 17, "b": 17, "c": 18}, "isotopically_pure_conductivity_W_per_m_K": 18, "conductivity_in_100_nm_grains_W_per_m_K": 12, "lattice_thermal_diffusivity_mm2_per_s": 5.6, "isochoric_heat_capacity_MJ_per_m3_K": 3.03, "heat_carriers": {"median_free_path_nm": 33, "median_speed_km_per_s": 3.7, "median_lifetime_ps": 8.7, "percent_of_heat_capacity_that_carries_half_the_heat": 2.6}, "frequency_below_which_heat_is_carried_cm-1": {"50%": 128, "90%": 219}, "percent_of_heat_by_frequency_cm-1": {"0 to 50": 16, "50 to 100": 19, "100 to 150": 31, "150 to 200": 20, "200 to 250": 8, "250 to 300": 3, "over 300": 4}, "percent_of_heat_by_branch": {"1": 30, "2": 21, "3": 28, "4": 4, "5": 3, "6": 3, "7 to 18": 11}, "modes_that_carry_the_most_heat": [{"branch": 3, "at": "q = (1/11, 0, 0)", "equivalent_wavevectors": 6, "frequency_cm-1": 47, "speed_km_per_s": 7.0, "lifetime_ps": 61, "percent_of_heat": 5.1}, {"branch": 1, "at": "q = (1/11, 0, 1/17)", "equivalent_wavevectors": 12, "frequency_cm-1": 37, "speed_km_per_s": 4.0, "lifetime_ps": 65, "percent_of_heat": 3.1}, {"branch": 1, "at": "q = (1/11, 0, 0)", "equivalent_wavevectors": 6, "frequency_cm-1": 28, "speed_km_per_s": 4.2, "lifetime_ps": 88, "percent_of_heat": 2.7}, {"branch": 3, "at": "q = (0, 0, 1/17)", "equivalent_wavevectors": 2, "frequency_cm-1": 46, "speed_km_per_s": 7.4, "lifetime_ps": 59, "percent_of_heat": 1.8}, {"branch": 3, "at": "q = (1/11, 0, 1/17)", "equivalent_wavevectors": 12, "frequency_cm-1": 67, "speed_km_per_s": 7.3, "lifetime_ps": 12, "percent_of_heat": 1.8}, {"branch": 3, "at": "q = (1/11, 1/11, 0)", "equivalent_wavevectors": 6, "frequency_cm-1": 81, "speed_km_per_s": 6.8, "lifetime_ps": 23, "percent_of_heat": 1.3}, {"branch": 3, "at": "q = (2/11, 1/11, 1/17)", "equivalent_wavevectors": 24, "frequency_cm-1": 129, "speed_km_per_s": 6.1, "lifetime_ps": 7.1, "percent_of_heat": 1.1}, {"branch": 2, "at": "q = (1/11, 0, 1/17)", "equivalent_wavevectors": 12, "frequency_cm-1": 39, "speed_km_per_s": 4.2, "lifetime_ps": 21, "percent_of_heat": 1.1}], "heat_capacity_weighted_anharmonic_linewidth_percent_of_frequency": 0.94, "cubic_forces_at_classical_thermal_displacements_percent_of_harmonic": 18, "four_phonon_percent_of_heat_carrying_phonons_scattering": 5, "tunnelling_percent_of_conductivity": 1}, "structure": {"cell": {"a": 5.285, "c": 3.192}, "sites": [["Zr", "1a", 0, 0, 0], ["Zr", "2d", "1/3", "2/3", 0.5], ["O", "3f", 0.4057, 0, 0]], "relaxed_in": "r²SCAN", "starting_structure": "a calculated one from the Materials Cloud three-dimensional crystals database, as copied in the data set Massive Atomic Diversity"}, "ground_state": {"method": "r²SCAN", "program": "dft", "energy_above_hull_meV_per_atom": 0, "magnetic_order": "none"}, "notes_on_the_results": {"notes": ["The conductivity would be 6% higher without four-phonon scattering, and 2% lower in the relaxation-time approximation.", "Our own correction for the longest sound waves, which phono3py's mesh samples poorly, gives 7% of the conductivity.", "A separate calculation of its harmonic spectrum, by frozen waves, found no imaginary mode at its own wavevectors.", "The remaining notes are on the crystal's structure and ground state.", "The ground state's bands, in r²SCAN, touch or overlap only slightly, and that functional can close a real gap."]}, "run_times": {"this_property": ["Drawing of randomly displaced supercells: 1 s on 4 vCPUs (Intel Xeon).", "r²SCAN single point, 102 runs: from 5 s (18 atoms, 75 k-points) to 58 s (30 atoms, 150 k-points) on 16 vCPUs, summing to 33 min.", "r²SCAN single point, 26 runs (18 atoms): from 25 s (60 k-points) to 39 s (72 k-points) on 4 vCPUs (Intel Xeon), summing to 15 min.", "phono3py and FourPhonon, phonon Boltzmann transport with three-phonon scattering and randomly sampled four-phonon processes, after a fit of force constants to given forces (6 atoms, 2,057 three-phonon q-points): 3.8 min on 16 vCPUs (AMD EPYC).", "Together these used 11 vCPU-hours."]}}